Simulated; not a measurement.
{"formula": "LiMnCrO4", "space_group": "Imma", "property": "Bader charges", "method": {"name": "r²SCAN+U (U = 1.7 eV on Mn and 1 eV on Cr), with Bader's analysis of the density", "program": "our DFT code", "known_error": "In our tests on over 100 crystals, our DFT code's and VASP's mean charges of an element differed by 0.01 e in the median, and by about 0.3 e at most, in perchlorates, where our DFT code's match a calculation with all the electrons."}, "notes": ["Sites are numbered by element in the order of the structure's list, and are given only where an element's atoms differ by 0.05 e or more.", "A Bader charge is not an oxidation state: in a salt it's usually smaller, and in an alloy it also counts how the atoms share the space.", "Our own script averages the atoms' charges, and gives any maximum of the density on a bond between two like atoms of a non-metal or metalloid to those atoms.", "The remaining notes are on the crystal's structure and ground state.", "A non-collinear magnetic order, of which none was calculated, may be lower.", "In our tests on oxides, the gap in r²SCAN with a U missed measured ones by 0.5 eV on average, and was about as often too wide as too narrow.", "r²SCAN+U can choose the wrong magnetic order, or give one to a crystal that really has none."], "values": {"mean_charges_e": {"Li": 0.9, "Mn": 1.99, "Cr": 1.85, "O": -1.19}, "charges_of_unlike_sites_e": {"O1": -1.16, "O2": -1.21}, "mean_basin_volumes_Å3": {"Li": 3.1, "Mn": 6.7, "Cr": 7.7, "O": 12.8}}, "structure": {"cell": {"a": 5.752, "b": 5.827, "c": 8.206}, "sites": [["Li", "4e", 0, 0.25, 0.6173], ["Mn", "4c", 0.25, 0.25, 0.25], ["Cr", "4a", 0, 0, 0], ["O", "8h", 0, 0.0307, 0.242], ["O", "8i", 0.2305, 0.25, 0.0193]], "relaxed_in": "r²SCAN+U (U = 1.7 eV on Mn and 1 eV on Cr)", "starting_structure": "a calculated one from the Alexandria database"}, "ground_state": {"method": "r²SCAN+U", "program": "our DFT code", "energy_above_hull_meV_per_atom": 0, "magnetic_order": "antiferromagnetic"}, "run_times": {"this_property": ["Our DFT code, r²SCAN+U single point with Bader charges (28 atoms, 150 k-points, spin-polarised): 49 s on 16 vCPUs (AMD EPYC)."]}}